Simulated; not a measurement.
{"material": "amorphous SiO₂/largely crystalline HfO₂ with an oxide layer of 75% Tb and 25% P", "family": "dipole layers between amorphous silica and largely crystalline hafnia", "design": {"dopant": "Tb", "codopant": "P", "share": 25}, "added_cations_1e14_per_cm2": {"P": 1.81, "Tb": 5.44}, "method": "Learned potentials made this structure. NEP89 quenched the two films, and PET-MAD relaxed them, and then, with every mass set to 25 u, melted the middle of the stack at 5000 K, held it at 3200 K for 4.5 ps, cooled it to 1400 K in 9 ps and then to 100 K, and relaxed it. r²SCAN in our DFT code at 500 eV (PAW, Γ point, dipole correction) then relaxed it for up to 12 steps, towards 0.12 eV/Å. Atoms tagged 0 stayed where the potentials put them, and those tagged 2 moved as one body. The undoped stacks' and crystalline oxides' values were calculated beforehand in our DFT code, with the same PAW files. A threshold shift is the vacuum step of a blank, which is the same stack with a layer of HfO₂, less this stack's. The learned potential is poor for open 4f shells, so it melted Y in place of Tb, and only the DFT relaxation tells the two apart. There Tb is trivalent, with its 4f electrons held in the core, so their levels are left out of the gap. In trials with P alone, no chain of bonds joined the silica to the hafnia in 3 of 16 cells. The shift of such a cell is that of two separate faces with the oxide between them, and not of a bonded gate stack.", "check_against_measurements": "This method missed its check: for six elements, differences between mean shifts were 0.32 V off, where 0.25 was allowed and predicting no change gives 0.44. That supports a large change's direction, and not its size. The other quantities are unchecked. No measured shift was compared for P. No measured shift was compared for Tb.", "limits": "There is no silicon channel, gate metal or fixed charge, and the layer was put at the interface by hand. The potentials have no explicit long-range electrostatics. PET-MAD's energies favour large dipoles more than r²SCAN's do, so it probably exaggerates differences between layers. The slab's free faces can set its gap. The melt's height is fixed by an assumed volume for each oxide, which the added thickness mostly repeats.", "note": "This is one small glass. Its step scatters from glass to glass by 0.6 to 1.2 V, depending on the layer, so only the mean of many is a prediction. A state's shares are as our DFT code divides it among the atoms, and another division would give other shares.", "caution": "Some of these results are doubtful; see the notes after them.", "zero_of_the_shifts": "The blank only adds HfO₂ to HfO₂, which should shift nothing, yet its vacuum step lies 0.26 ± 0.05 V from that of the stack with no layer, for an unknown cause. So the zero of these shifts is unsure by about that much, and those from the blank were mostly more negative than the measured ones.", "threshold_shift_of_all_cells_V": {"mean": -0.314, "standard_error": 0.079, "cells": 126, "mean_from_the_stack_with_no_layer": -0.048}, "r2SCAN": {"vacuum_step_hafnia_less_silica_eV": -1.887, "slab_gap_eV": 3.528, "highest_filled_state_shares": {"O": 0.95, "Si": 0.0, "Hf": 0.01, "Tb": 0.03, "P": 0.0}, "lowest_empty_state_shares": {"O": 0.4, "Si": 0.0, "Hf": 0.6, "Tb": 0.0, "P": 0.0}, "threshold_shift_V": 0.243, "largest_force_left_eV_per_angstrom": 0.083, "dopants": {"P": {"effective_coordination_number": 3.95, "oxygen_bond_angstrom": 1.54, "share_of_its_oxygens_on_Si": 0.0, "share_of_its_oxygens_on_Hf": 0.38}, "Tb": {"effective_coordination_number": 5.16, "oxygen_bond_angstrom": 2.265, "share_of_its_oxygens_on_Si": 0.32, "share_of_its_oxygens_on_Hf": 0.57}}, "Si_O_Si_bridges": 43, "oxygens_on_one_Si": 10, "O_O_bonds": 0}, "structure_from_the_learned_potentials": {"cell_angstrom": [10.5, 10.5, 30.0], "elements": "O O O O O O Si Si Si O O O Si O Si Si Si Si O O O O O Si O O O Si O O Si O O O Si O O O Si O O Si O O O O O Si Si O Si O O O O O Si O O Si O Si O Si Si Si O O Si O O O O Hf Hf O Hf Hf O O Hf O O O Hf O O O O O O O Hf O Hf O O O O O Hf Hf O O O Hf Hf Hf O Hf O Hf O O O Hf O Hf O O O O O Hf O O O O O Hf O O Hf O Hf O O O Hf O O Hf Hf O Tb O Tb O P O Tb O O O O O Tb O Tb O O P O O O Tb", "tags": "1100110000001101000110000111010110110110110000010000101110000101010101111222211212222121212221212122212221121111211212122121111222121111111122121111111111111111111111", "positions_angstrom": [[10.003, 5.175, 12.948], [3.501, 5.461, 11.054], [2.245, 6.961, 6.234], [9.739, 0.756, 5.447], [0.751, 1.526, 11.313], [7.077, 10.004, 10.514], [4.377, 3.445, 7.015], [8.325, 4.834, 6.796], [2.793, 5.748, 7.162], [3.972, 4.904, 6.383], [1.731, 2.239, 9.085], [9.006, 8.667, 5.775], [9.676, 8.156, 14.515], [9.306, 9.508, 15.367], [6.05, 4.673, 9.023], [7.856, 0.127, 11.85], [5.438, 9.182, 6.852], [8.047, 7.608, 6.572], [8.058, 1.578, 7.218], [2.996, 2.925, 11.44], [3.701, 7.972, 10.633], [2.16, 9.079, 7.984], [0.265, 2.458, 7.024], [9.608, 6.411, 8.806], [4.755, 3.789, 8.576], [6.716, 3.913, 10.287], [4.138, 8.958, 13.077], [0.554, 10.43, 11.378], [3.973, 8.956, 6.176], [9.101, 3.583, 11.108], [6.451, 1.424, 7.096], [7.48, 1.691, 11.564], [5.809, 3.005, 15.186], [10.213, 9.863, 7.654], [10.08, 4.823, 11.344], [0.959, 4.206, 10.784], [1.187, 9.284, 5.577], [5.573, 6.123, 9.61], [5.945, 3.999, 13.965], [9.506, 5.06, 7.908], [9.575, 6.056, 10.395], [3.37, 4.321, 12.213], [5.422, 9.258, 8.495], [1.712, 4.614, 7.634], [3.032, 2.526, 6.902], [6.487, 8.022, 6.445], [5.645, 2.652, 6.384], [4.016, 6.53, 9.957], [9.346, 2.083, 6.358], [3.34, 6.514, 8.475], [2.411, 8.58, 6.449], [6.914, 4.845, 7.642], [7.249, 10.317, 13.294], [8.411, 7.38, 8.181], [0.516, 9.57, 10.039], [9.501, 10.298, 11.926], [1.619, 2.706, 10.642], [0.404, 7.352, 8.578], [8.251, 6.157, 5.859], [1.647, 2.975, 7.656], [6.047, 0.08, 6.292], [3.633, 9.305, 11.568], [5.942, 1.275, 8.629], [7.59, 3.256, 11.464], [10.173, 9.781, 6.033], [5.749, 10.407, 9.614], [8.738, 3.546, 5.874], [4.482, 10.422, 10.689], [0.667, 8.96, 8.598], [7.361, 3.894, 12.999], [2.049, 9.859, 11.976], [8.922, 4.284, 15.56], [9.662, 6.782, 15.567], [2.047, 4.457, 23.02], [9.044, 4.451, 23.026], [0.295, 0.316, 22.729], [0.3, 7.04, 24.122], [7.219, 6.206, 20.578], [5.619, 5.077, 20.879], [7.298, 5.566, 22.742], [10.21, 6.76, 17.662], [7.298, 0.317, 22.736], [5.55, 5.897, 24.553], [0.28, 3.037, 22.538], [3.796, 1.788, 24.122], [9.904, 2.685, 19.582], [2.045, 0.648, 24.539], [7.927, 6.341, 18.773], [5.544, 3.085, 24.506], [2.154, 9.265, 20.843], [2.055, 8.34, 24.485], [3.814, 8.29, 22.533], [0.291, 1.789, 24.121], [2.019, 1.493, 20.78], [3.805, 7.042, 24.121], [1.369, 0.442, 16.267], [9.051, 8.338, 24.499], [9.139, 8.57, 17.95], [2.051, 5.901, 24.545], [2.039, 3.087, 24.488], [5.55, 9.702, 23.017], [0.433, 8.67, 20.009], [9.047, 0.642, 24.546], [3.8, 0.317, 22.727], [5.555, 8.339, 24.496], [0.098, 1.188, 20.624], [10.191, 10.164, 17.173], [5.55, 4.452, 23.029], [5.937, 7.676, 20.037], [3.926, 1.378, 20.578], [0.083, 6.684, 19.765], [8.373, 5.607, 14.172], [5.542, 0.642, 24.544], [0.66, 8.362, 13.992], [3.185, 6.844, 19.617], [7.294, 1.788, 24.128], [6.305, 5.57, 14.416], [9.046, 9.702, 23.019], [3.721, 4.904, 18.036], [9.053, 5.895, 24.55], [3.804, 3.038, 22.54], [4.049, 8.961, 18.293], [3.802, 5.564, 22.737], [4.098, 8.455, 20.371], [4.84, 4.006, 12.82], [8.531, 7.518, 13.549], [4.492, 3.022, 19.728], [9.038, 3.086, 24.504], [7.292, 3.035, 22.543], [2.048, 9.706, 23.013], [9.495, 9.865, 20.9], [0.297, 5.563, 22.736], [3.762, 4.891, 19.996], [5.074, 10.184, 20.822], [0.032, 4.614, 20.043], [1.95, 4.476, 20.816], [8.846, 4.89, 20.985], [1.151, 8.247, 17.98], [3.12, 6.953, 17.412], [10.041, 4.721, 18.101], [0.294, 8.288, 22.536], [7.303, 7.042, 24.128], [8.86, 3.197, 17.284], [7.304, 8.287, 22.538], [0.949, 4.896, 14.921], [6.187, 10.213, 17.737], [5.141, 7.523, 14.814], [2.992, 2.474, 16.415], [4.648, 10.255, 17.596], [0.432, 0.076, 19.013], [6.763, 7.95, 17.834], [7.062, 3.306, 17.779], [2.323, 1.329, 14.235], [1.45, 5.946, 16.785], [3.116, 7.818, 15.582], [2.44, 4.781, 13.436], [4.888, 3.114, 17.353], [4.316, 10.329, 16.119], [2.412, 9.575, 14.448], [4.115, 0.931, 18.452], [6.76, 8.525, 15.69], [1.89, 1.814, 15.608], [8.919, 1.168, 16.896], [5.095, 6.822, 16.926], [0.701, 2.807, 15.574], [7.257, 0.027, 15.393]]}, "structure_after_r2SCAN": {"cell_angstrom": [10.5, 10.5, 30.0], "elements": "O O O O O O Si Si Si O O O Si O Si Si Si Si O O O O O Si O O O Si O O Si O O O Si O O O Si O O Si O O O O O Si Si O Si O O O O O Si O O Si O Si O Si Si Si O O Si O O O O Hf Hf O Hf Hf O O Hf O O O Hf O O O O O O O Hf O Hf O O O O O Hf Hf O O O Hf Hf Hf O Hf O Hf O O O Hf O Hf O O O O O Hf O O O O O Hf O O Hf O Hf O O O Hf O O Hf Hf O Tb O Tb O P O Tb O O O O O Tb O Tb O O P O O O Tb", "tags": "1100110000001101000110000111010110110110110000010000101110000101010101111222211212222121212221212122212221121111211212122121111222121111111122121111111111111111111111", "positions_angstrom": [[10.058, 5.226, 12.843], [3.559, 5.495, 11.044], [2.245, 6.961, 6.234], [9.739, 0.756, 5.447], [0.767, 1.552, 11.307], [7.134, 9.98, 10.392], [4.377, 3.445, 7.015], [8.325, 4.834, 6.796], [2.793, 5.748, 7.162], [3.972, 4.904, 6.383], [1.731, 2.239, 9.085], [9.006, 8.667, 5.775], [9.568, 8.356, 14.243], [9.211, 9.727, 15.072], [6.05, 4.673, 9.023], [7.882, 0.13, 11.715], [5.438, 9.182, 6.852], [8.047, 7.608, 6.572], [8.058, 1.578, 7.218], [3.072, 2.912, 11.362], [3.734, 8.012, 10.542], [2.16, 9.079, 7.984], [0.265, 2.458, 7.024], [9.608, 6.411, 8.806], [4.755, 3.789, 8.576], [6.774, 3.924, 10.235], [4.218, 9.023, 12.924], [0.568, 10.454, 11.344], [3.973, 8.956, 6.176], [9.209, 3.576, 10.967], [6.451, 1.424, 7.096], [7.566, 1.695, 11.394], [6.039, 2.819, 14.929], [10.213, 9.863, 7.654], [10.152, 4.832, 11.263], [1.051, 4.235, 10.751], [1.187, 9.284, 5.577], [5.6, 6.134, 9.597], [6.086, 3.951, 13.803], [9.506, 5.06, 7.908], [9.587, 6.075, 10.384], [3.448, 4.297, 12.142], [5.422, 9.258, 8.495], [1.712, 4.614, 7.634], [3.032, 2.526, 6.902], [6.487, 8.022, 6.445], [5.645, 2.652, 6.384], [4.048, 6.55, 9.927], [9.346, 2.083, 6.358], [3.34, 6.514, 8.475], [2.411, 8.58, 6.449], [6.914, 4.845, 7.642], [7.158, 10.358, 13.094], [8.411, 7.38, 8.181], [0.489, 9.571, 10.028], [9.512, 10.324, 11.888], [1.661, 2.711, 10.63], [0.404, 7.352, 8.578], [8.251, 6.157, 5.859], [1.647, 2.975, 7.656], [6.047, 0.08, 6.292], [3.675, 9.358, 11.442], [5.942, 1.275, 8.629], [7.705, 3.25, 11.334], [10.173, 9.781, 6.033], [5.779, 10.416, 9.571], [8.738, 3.546, 5.874], [4.52, 10.491, 10.621], [0.667, 8.96, 8.598], [7.481, 3.916, 12.846], [2.106, 9.898, 11.846], [9.021, 4.442, 15.366], [9.552, 7.023, 15.345], [2.069, 4.682, 22.569], [9.066, 4.676, 22.575], [0.317, 0.54, 22.277], [0.322, 7.265, 23.67], [7.252, 6.363, 20.138], [5.659, 5.227, 20.438], [7.32, 5.791, 22.29], [10.259, 6.971, 17.322], [7.32, 0.542, 22.284], [5.572, 6.122, 24.101], [0.302, 3.262, 22.086], [3.818, 2.013, 23.67], [9.868, 2.909, 19.135], [2.067, 0.872, 24.087], [8.002, 6.581, 18.359], [5.566, 3.31, 24.054], [2.188, 9.511, 20.399], [2.077, 8.565, 24.033], [3.836, 8.514, 22.081], [0.314, 2.014, 23.669], [2.003, 1.74, 20.388], [3.827, 7.268, 23.669], [1.454, 0.505, 15.982], [9.073, 8.563, 24.047], [9.264, 8.836, 17.733], [2.073, 6.126, 24.093], [2.061, 3.312, 24.036], [5.573, 9.927, 22.565], [0.436, 8.9, 19.569], [9.069, 0.867, 24.095], [3.822, 0.542, 22.275], [5.577, 8.564, 24.045], [0.088, 1.413, 20.184], [10.147, 10.42, 16.789], [5.572, 4.676, 22.578], [5.954, 7.847, 19.69], [3.897, 1.533, 20.17], [0.105, 6.896, 19.444], [8.409, 5.723, 13.996], [5.564, 0.867, 24.092], [0.569, 8.552, 13.751], [3.25, 6.989, 19.246], [7.316, 2.014, 23.677], [6.367, 5.513, 14.32], [9.068, 9.926, 22.568], [3.753, 5.022, 17.632], [9.075, 6.12, 24.099], [3.826, 3.263, 22.088], [4.11, 9.119, 17.885], [3.824, 5.789, 22.285], [4.114, 8.635, 19.959], [4.929, 3.973, 12.719], [8.452, 7.624, 13.297], [4.527, 3.157, 19.336], [9.06, 3.31, 24.052], [7.314, 3.26, 22.092], [2.071, 9.931, 22.561], [9.491, 10.112, 20.473], [0.319, 5.788, 22.284], [3.81, 5.041, 19.582], [5.104, 10.363, 20.392], [0.086, 4.851, 19.666], [1.999, 4.673, 20.395], [8.86, 5.06, 20.548], [1.246, 8.402, 17.647], [3.182, 7.09, 17.054], [10.128, 4.947, 17.749], [0.316, 8.513, 22.084], [7.325, 7.267, 23.676], [8.854, 3.38, 17.112], [7.326, 8.512, 22.086], [0.944, 4.862, 14.76], [6.137, 10.56, 17.411], [5.273, 7.614, 14.499], [2.968, 2.657, 16.016], [4.609, 10.461, 17.224], [0.475, 0.329, 18.6], [6.781, 8.232, 17.522], [7.05, 3.588, 17.544], [2.292, 1.414, 13.906], [1.479, 6.133, 16.453], [3.221, 7.881, 15.239], [2.518, 4.735, 13.362], [4.903, 3.193, 17.042], [4.308, 10.534, 15.748], [2.433, 9.64, 14.216], [3.962, 1.081, 18.072], [6.726, 8.805, 15.432], [1.886, 1.885, 15.283], [8.835, 1.38, 16.624], [5.19, 6.97, 16.644], [0.616, 2.763, 15.315], [7.117, 0.391, 15.134]]}, "notes_on_the_results": {"known_limit": "Where our DFT code holds a lanthanide's 4f shell in the core, it uses pslibrary's PAW files with an added f projector. That projector was set by agreement with VASP, so a repeat in VASP isn't wholly independent. "}, "run_times": ["melt and quench of 2 cells with the learned potential PET-MAD, 64 runs (166 atoms): 2,420 to 5,360 s each on 4 vCPUs (AMD EPYC, Intel Xeon).", "r²SCAN relaxation in our DFT code, 128 runs (166 atoms): 146 to 1,028 s each on 16 vCPUs (AMD EPYC, Intel Xeon).", "HSE06 single point in our DFT code, 4 runs (166 atoms): 544 to 955 s each on 16 vCPUs (AMD EPYC, Intel Xeon)."]}